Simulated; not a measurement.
{"material": "amorphous Hf₅₄Zr₃₃Al₁₃ oxide", "family": "amorphous high-κ oxides", "design": {"base": "Hf", "second": "Al", "second_percent": 13, "third": "Zr", "third_percent": 33, "fourth": null, "fourth_percent": 0, "nitrogen": 0}, "nominal_atomic_percent": {"Al": 4.43, "Hf": 18.4, "O": 65.93, "Zr": 11.24}, "method": "One cell of this glass, which learned potentials quenched from the melt and DFT then relaxed. One cell's values scatter about the glass's. Springs kept the hot anions from pairing. So fast a quench leaves more disorder than a real glass has, and the composition may really crystallise or unmix. VASP then calculated the cells in r²SCAN+rVV10 at one k-point, without spin. A cell counts as relaxed if no force is over 0.15 eV/Å. A learned potential proposes how the ions follow a strain or a field, and directions in which it slides are pinned. That can leave one cell's modulus a fifth too high. The moduli are Voigt's averages, an upper bound. Neighbours are counted within 1.32 times the cation's usual distance to its three nearest anions, and their means are over the cations. The mean bond length averages each kind of bond's median. The formation energy is from the elements' crystals and molecules, whose runs had their own cutoff and k-meshes, with no correction. The electrons' responses are plain r²SCAN's. The spectrum is of independent electrons on a finer mesh, with the empty bands raised by HSE06's shift. Tauc's line is fitted where α is 30,000 to 200,000 per cm, and no gap is given where it ends well below the cells' lowest transitions. The index is at 633 nm, from ε∞ in a finite field, with that spectrum's dispersion.", "check_against_measurements": {"summary": "Against measurements on dense films and bulk glasses of oxides and oxynitrides, this method's mean error, and its root-mean-square error in a change, were: density 1% low and 5% (45 cases); Young's modulus 18% low and 21% (29 cases); index 1% high and 3% (34 cases); dielectric constant κ 3% low and 37% (76 cases); Tauc gap 13% low and 23% (31 cases, and 1 with no value). Over amorphous materials of all sorts, they were 1% high and 2% for 50 bond lengths, and 1% high and 13% for 53 coordination numbers. No formation energy or thermal conductivity was compared.", "properties": {"density": {"bar": "met", "least_change_taken_as_resolved": "12%"}, "Young's modulus": {"bar": "missed, with an error in a change of 21% (23% among films), against a bar of 11% and 64% for predicting no change", "least_change_taken_as_resolved": "26%"}, "refractive index": {"bar": "missed, with an error in a change of 4.1% among films, against a bar of 3.5% and 19% for predicting no change", "least_change_taken_as_resolved": "7%"}, "dielectric constant κ": {"bar": "missed, with an error in a change of 37% (45% among films), against a bar of 15% and 90% for predicting no change", "least_change_taken_as_resolved": "57%"}, "Tauc gap": {"bar": "missed, with an error in a change of 23%, against a bar of 9% and 39% for predicting no change", "least_change_taken_as_resolved": "26%"}, "mean bond length": {"bar": "missed, with an error in a change of 2.7% among films, against a bar of 2% and 22% for predicting no change", "least_change_taken_as_resolved": "4%"}, "mean coordination number": {"bar": "missed, with an error in a change of 13% (15% among films), against a bar of 10% and 69% for predicting no change", "least_change_taken_as_resolved": "17%"}}}, "known_limit": "In the comparison with measurements, five of nine films with much La or Zr had a calculated κ of 1.6 to 1.8 times the measured one, though two of LaLuO₃ had a third too little. So a rise in κ that comes from adding either may not be real.", "atoms_in_the_cell": {"Al": 4, "Hf": 18, "O": 64, "Zr": 11}, "density_g_per_cm3": 7.489, "youngs_modulus_gpa": 172.553, "mean_coordination": 6.121, "mean_bond_length_angstrom": 2.071, "formation_energy_ev_per_atom": -3.661, "static_dielectric_constant": 19.14, "refractive_index": 2.087, "tauc_gap_ev": 5.317, "bulk_modulus_gpa": 143.593, "shear_modulus_gpa": 66.381, "electronic_dielectric_constant": 4.225, "hse06_gap_between_levels_at_gamma_ev": 5.287, "failures": [], "structure_from_the_learned_potential": {"cubic_cell_side_angstrom": 10.622, "positions_angstrom": {"Al": [[6.65, 9.701, 3.713], [7.169, 2.106, 10.309], [1.591, 5.458, 8.679], [8.596, 5.792, 7.052]], "Hf": [[7.43, 8.429, 10.058], [9.997, 7.952, 5.445], [7.599, 2.926, 7.399], [4.347, 9.381, 9.336], [10.599, 8.201, 8.858], [9.674, 0.769, 8.969], [9.164, 0.173, 1.683], [8.914, 4.758, 10.295], [4.314, 2.413, 9.479], [6.644, 2.678, 3.628], [8.588, 0.327, 5.431], [2.231, 0.572, 7.483], [0.479, 3.394, 6.202], [1.442, 4.195, 0.737], [1.833, 0.668, 1.0], [9.911, 3.246, 3.117], [1.098, 0.585, 4.152], [2.98, 7.462, 6.628]], "O": [[9.987, 7.392, 3.431], [9.249, 6.959, 10.005], [1.796, 4.59, 7.151], [9.278, 4.08, 6.699], [8.488, 9.039, 6.262], [2.565, 2.541, 0.256], [6.072, 5.68, 3.136], [0.667, 10.059, 8.292], [8.369, 10.108, 3.481], [2.316, 3.009, 5.069], [6.547, 10.306, 5.384], [3.294, 0.568, 9.31], [5.84, 9.42, 0.218], [3.303, 9.272, 7.533], [0.05, 0.825, 0.155], [2.487, 5.486, 10.225], [2.419, 0.289, 5.544], [5.445, 1.523, 0.339], [3.389, 5.771, 4.788], [1.111, 2.176, 2.594], [6.122, 8.938, 8.373], [4.876, 3.108, 4.692], [10.121, 3.842, 1.204], [6.577, 6.527, 10.217], [5.126, 3.387, 2.216], [3.228, 0.902, 2.611], [0.541, 10.267, 2.368], [8.761, 2.678, 9.282], [6.88, 7.882, 4.205], [2.737, 7.629, 2.903], [7.829, 4.877, 8.504], [6.143, 0.799, 3.012], [3.168, 9.666, 0.706], [0.832, 8.261, 0.104], [0.995, 6.163, 1.636], [10.483, 9.96, 5.112], [4.64, 7.994, 5.546], [0.231, 4.696, 9.554], [8.533, 1.031, 7.326], [4.025, 5.894, 7.415], [0.617, 1.88, 7.58], [0.274, 4.589, 4.333], [7.45, 2.192, 5.401], [5.811, 4.075, 7.064], [8.517, 8.889, 1.159], [4.898, 4.339, 9.907], [8.572, 5.973, 1.566], [6.974, 6.697, 7.12], [8.535, 1.877, 2.558], [8.787, 6.268, 5.34], [7.309, 3.728, 0.508], [3.87, 7.585, 9.709], [6.247, 2.123, 8.743], [8.118, 4.145, 3.618], [3.502, 2.438, 7.589], [9.857, 7.029, 7.369], [1.349, 7.398, 5.413], [4.445, 6.522, 1.489], [10.255, 1.893, 4.815], [1.639, 7.15, 8.207], [8.932, 9.414, 9.057], [5.197, 9.069, 2.872], [2.533, 4.504, 2.481], [8.105, 0.653, 0.021]], "Zr": [[5.73, 5.009, 1.113], [10.002, 7.455, 1.354], [3.849, 4.027, 6.272], [1.624, 6.085, 3.712], [7.996, 6.203, 3.542], [2.731, 7.353, 0.745], [4.904, 0.015, 1.614], [3.359, 2.881, 3.278], [5.772, 5.665, 8.474], [4.72, 7.185, 3.566], [6.473, 8.542, 6.384]]}}, "structure_relaxed_by_dft": {"cubic_cell_side_angstrom": 10.584, "positions_angstrom": {"Al": [[6.631, 9.666, 3.705], [7.134, 2.083, 10.265], [1.586, 5.436, 8.643], [8.561, 5.778, 7.034]], "Hf": [[7.41, 8.417, 10.026], [9.964, 7.931, 5.424], [7.56, 2.914, 7.355], [4.325, 9.351, 9.33], [10.569, 8.179, 8.83], [9.648, 0.774, 8.91], [9.138, 0.174, 1.66], [8.866, 4.744, 10.265], [4.287, 2.402, 9.469], [6.613, 2.682, 3.596], [8.584, 0.339, 5.395], [2.236, 0.576, 7.451], [0.474, 3.374, 6.164], [1.416, 4.188, 0.738], [1.845, 0.637, 0.911], [9.872, 3.223, 3.108], [1.128, 0.57, 4.09], [2.972, 7.436, 6.615]], "O": [[9.994, 7.343, 3.427], [9.221, 6.952, 9.975], [1.788, 4.569, 7.123], [9.237, 4.065, 6.672], [8.465, 9.023, 6.245], [2.589, 2.553, 0.308], [6.036, 5.631, 3.153], [0.666, 10.018, 8.229], [8.35, 10.061, 3.464], [2.293, 2.982, 5.037], [6.526, 10.292, 5.363], [3.183, 0.573, 9.37], [5.824, 9.362, 0.257], [3.308, 9.264, 7.528], [0.048, 0.855, 0.134], [2.489, 5.452, 10.18], [2.416, 0.278, 5.516], [5.419, 1.49, 0.331], [3.364, 5.766, 4.789], [1.092, 2.177, 2.565], [6.118, 8.966, 8.371], [4.842, 3.089, 4.657], [10.065, 3.828, 1.198], [6.576, 6.491, 10.198], [5.089, 3.359, 2.186], [3.165, 0.852, 2.591], [0.54, 10.219, 2.312], [8.722, 2.669, 9.251], [6.854, 7.855, 4.194], [2.72, 7.601, 2.882], [7.789, 4.859, 8.471], [6.133, 0.791, 2.994], [3.178, 9.557, 0.688], [0.841, 8.264, 0.107], [0.988, 6.139, 1.604], [10.464, 9.921, 5.066], [4.629, 7.978, 5.551], [0.22, 4.702, 9.522], [8.494, 1.03, 7.287], [4.004, 5.866, 7.386], [0.612, 1.876, 7.558], [0.258, 4.577, 4.319], [7.424, 2.196, 5.364], [5.789, 4.067, 7.023], [8.492, 8.858, 1.164], [4.884, 4.32, 9.88], [8.532, 5.956, 1.56], [6.954, 6.706, 7.127], [8.498, 1.861, 2.553], [8.747, 6.244, 5.325], [7.278, 3.691, 0.521], [3.93, 7.518, 9.643], [6.208, 2.113, 8.705], [8.086, 4.129, 3.594], [3.492, 2.399, 7.571], [9.834, 7.001, 7.343], [1.347, 7.386, 5.408], [4.448, 6.516, 1.494], [10.228, 1.876, 4.792], [1.653, 7.135, 8.197], [8.911, 9.389, 9.022], [5.159, 9.04, 2.901], [2.504, 4.505, 2.487], [8.063, 0.627, 0.008]], "Zr": [[5.723, 5.004, 1.112], [9.977, 7.441, 1.35], [3.833, 4.003, 6.234], [1.586, 6.084, 3.693], [7.96, 6.177, 3.535], [2.744, 7.318, 0.72], [4.876, 10.576, 1.636], [3.332, 2.864, 3.227], [5.739, 5.657, 8.451], [4.696, 7.146, 3.585], [6.447, 8.555, 6.389]]}}, "run_times": ["melt and quench on the learned potential PET-MAD-S 1.6 (with VASP's single points, to correct its pressure), 6 runs (97 to 102 atoms): 4,467 to 7,463 s each on 4 vCPUs (AMD EPYC, Intel Xeon).", "r²SCAN+rVV10 relaxation in VASP, 6 runs (97 to 102 atoms): 217 to 664 s each on 16 vCPUs (AMD EPYC, Intel Xeon).", "r²SCAN response to a field in VASP, 4 runs (97 to 102 atoms): 978 to 1,454 s each on 16 vCPUs (AMD EPYC, Intel Xeon).", "r²SCAN+rVV10 force constants in VASP, 4 runs (97 to 102 atoms): 470 to 568 s each on 16 vCPUs (AMD EPYC, Intel Xeon).", "r²SCAN+rVV10 elastic constants in VASP, 6 runs (97 to 102 atoms): 749 to 1,445 s each on 16 vCPUs (AMD EPYC, Intel Xeon).", "HSE06 levels in VASP, 4 runs (97 to 102 atoms): 145 to 253 s each on 16 vCPUs (AMD EPYC, Intel Xeon).", "r²SCAN optical spectrum in VASP, 4 runs (97 to 102 atoms): 421 to 755 s each on 16 vCPUs (AMD EPYC, Intel Xeon)."]}